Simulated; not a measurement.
{"material": "amorphous SiO₂/largely crystalline HfO₂ with an oxide layer of 75% Sr and 25% Zr", "family": "dipole layers between amorphous silica and largely crystalline hafnia", "design": {"dopant": "Sr", "codopant": "Zr", "share": 25}, "added_cations_1e14_per_cm2": {"Sr": 5.44, "Zr": 1.81}, "method": "Learned potentials made this structure. NEP89 quenched the two films, and PET-MAD relaxed them, and then, with every mass set to 25 u, melted the middle of the stack at 5000 K, held it at 3200 K for 4.5 ps, cooled it to 1400 K in 9 ps and then to 100 K, and relaxed it. r²SCAN at 500 eV (PAW, Γ point, dipole correction) then relaxed it for up to 12 steps, towards 0.12 eV/Å. Atoms tagged 0 stayed where the potentials put them, and those tagged 2 moved as one body. The undoped stacks' and crystalline oxides' values were calculated beforehand in the DFT code, with the same PAW files. A threshold shift is the vacuum step of a blank, which is the same stack with a layer of HfO₂, less this stack's.", "check_against_measurements": "This method missed its check: for six elements, differences between mean shifts were 0.32 V off, where 0.25 was allowed and predicting no change gives 0.44. That supports a large change's direction, and not its size. The other quantities are unchecked. Measured with Sr alone, in other stacks: the most negative of five caps of unknown dose (Kirsch et al., Applied Physics Letters, 2008), whose shifts were 0.25 to 0.6 V in size (Sivasubramani et al., VLSI Symposium 2007). No measured shift was compared for Zr.", "limits": "There is no silicon channel, gate metal or fixed charge, and the layer was put at the interface by hand. The potentials have no explicit long-range electrostatics. PET-MAD's energies favour large dipoles more than r²SCAN's do, so it probably exaggerates differences between layers. The slab's free faces can set its gap. The melt's height is fixed by an assumed volume for each oxide, which the added thickness mostly repeats.", "note": "This is one small glass. Its step scatters from glass to glass by 0.6 to 1.2 V, depending on the layer, so only the mean of many is a prediction. A state's shares are as the DFT code divides it among the atoms, and another division would give other shares.", "zero_of_the_shifts": "The blank only adds HfO₂ to HfO₂, which should shift nothing, yet its vacuum step lies 0.26 ± 0.05 V from that of the stack with no layer, for an unknown cause. So the zero of these shifts is unsure by about that much, and those from the blank were mostly more negative than the measured ones.", "threshold_shift_of_all_cells_V": {"mean": -1.057, "standard_error": 0.075, "cells": 128, "mean_from_the_stack_with_no_layer": -0.793}, "r2SCAN": {"vacuum_step_hafnia_less_silica_eV": -0.899, "slab_gap_eV": 4.184, "highest_filled_state_shares": {"O": 0.95, "Si": 0.03, "Hf": 0.0, "Sr": 0.02, "Zr": 0.0}, "lowest_empty_state_shares": {"O": 0.42, "Si": 0.0, "Hf": 0.57, "Sr": 0.0, "Zr": 0.0}, "threshold_shift_V": -0.524, "largest_force_left_eV_per_angstrom": 0.068, "dopants": {"Sr": {"effective_coordination_number": 5.66, "oxygen_bond_angstrom": 2.537, "share_of_its_oxygens_on_Si": 0.68, "share_of_its_oxygens_on_Hf": 0.29}, "Zr": {"effective_coordination_number": 4.41, "oxygen_bond_angstrom": 2.031, "share_of_its_oxygens_on_Si": 0.6, "share_of_its_oxygens_on_Hf": 0.3}}, "Si_O_Si_bridges": 41, "oxygens_on_one_Si": 15, "O_O_bonds": 0}, "structure_from_the_learned_potentials": {"cell_angstrom": [10.5, 10.5, 29.0], "elements": "O O Si O O O O O O Si Si O Si Si Si O O O Si O O O Si O O O Si Si O O Si O O O Si O Si O O Si O O O O O Si O Si O Si Si O O Si Si Si O O O O O Si O O O O Si Si O O O O Hf Hf O Hf O O Hf O Hf O O Hf Hf O Hf O Hf O O O O O O Hf O O O O O Hf O Hf O O Hf Hf O O Hf O O O O O O O O O Hf O O O O Hf O O Hf Hf Hf O O Hf O Hf Hf O O O O O Hf O O O Sr Sr O O Sr Zr Sr O Zr O Sr O Sr O O O", "tags": "100001000111110101000100000111101001000111011101100111001001000100101010111212121111222121222211111122111121212122212122121122121111222222221122111111111111111111", "positions_angstrom": [[5.402, 4.1, 10.151], [2.27, 1.735, 8.378], [4.449, 5.534, 6.18], [8.019, 7.15, 5.188], [8.524, 3.012, 6.412], [0.46, 4.658, 10.468], [5.318, 6.712, 5.44], [0.569, 9.319, 8.628], [6.514, 10.289, 7.678], [2.941, 0.833, 9.581], [0.222, 9.024, 15.613], [5.779, 8.555, 9.655], [0.567, 0.858, 11.62], [5.47, 8.393, 11.274], [6.81, 8.898, 8.496], [10.021, 10.153, 11.843], [5.598, 1.404, 5.815], [8.334, 8.996, 9.121], [6.651, 0.181, 6.08], [6.735, 7.722, 7.386], [9.37, 0.597, 7.831], [3.871, 1.999, 12.724], [8.494, 4.187, 7.525], [1.124, 5.967, 8.303], [9.398, 8.479, 6.879], [2.342, 7.92, 7.157], [1.857, 1.486, 6.79], [9.877, 3.478, 10.172], [4.087, 1.776, 10.277], [2.872, 6.547, 12.751], [7.633, 3.332, 12.487], [7.057, 4.287, 8.225], [2.913, 5.721, 10.205], [2.818, 5.676, 6.086], [5.484, 4.293, 8.57], [1.305, 1.185, 13.042], [4.62, 2.615, 6.313], [8.17, 0.663, 5.643], [8.886, 5.684, 7.109], [8.449, 5.974, 13.815], [4.363, 9.326, 11.888], [3.987, 4.306, 12.068], [1.88, 10.378, 6.558], [10.453, 8.579, 14.063], [10.451, 2.112, 10.782], [1.336, 6.019, 9.91], [4.791, 5.529, 7.776], [2.612, 1.968, 13.792], [9.654, 5.181, 14.51], [1.972, 9.331, 7.792], [1.638, 6.504, 6.837], [8.507, 3.746, 11.072], [3.222, 0.985, 14.979], [3.754, 5.85, 11.622], [9.27, 1.555, 6.508], [6.573, 7.714, 5.766], [5.124, 6.753, 11.346], [0.367, 1.914, 6.231], [4.869, 4.063, 5.58], [6.219, 2.61, 12.052], [4.868, 2.918, 7.914], [9.285, 6.987, 6.226], [3.149, 9.836, 8.784], [7.378, 4.842, 13.09], [9.59, 3.572, 8.553], [6.321, 9.27, 5.293], [4.65, 2.922, 11.437], [9.541, 9.507, 8.135], [1.843, 0.374, 10.706], [3.066, 2.214, 5.993], [0.829, 7.225, 10.769], [0.346, 6.641, 5.835], [4.952, 4.495, 19.542], [8.344, 4.714, 19.629], [3.108, 3.284, 20.024], [3.114, 0.762, 22.275], [6.72, 8.732, 19.067], [8.364, 9.853, 21.796], [4.884, 9.57, 19.561], [6.613, 7.448, 23.81], [1.387, 9.636, 19.705], [3.138, 0.49, 20.148], [3.086, 5.732, 20.174], [6.432, 1.688, 18.075], [10.114, 6.009, 22.286], [3.11, 4.635, 23.76], [8.367, 3.344, 23.383], [10.226, 0.53, 20.109], [4.865, 8.596, 23.38], [3.23, 8.454, 20.095], [1.365, 7.125, 21.994], [4.863, 1.88, 21.989], [4.864, 7.127, 21.992], [3.112, 9.885, 23.743], [6.873, 1.552, 16.138], [10.287, 1.665, 18.214], [9.814, 8.573, 19.561], [10.206, 5.783, 20.16], [4.673, 5.795, 18.088], [9.626, 2.522, 16.543], [10.112, 7.447, 23.809], [3.114, 6.008, 22.286], [1.99, 3.366, 14.269], [1.322, 4.355, 19.672], [10.094, 0.004, 15.929], [8.56, 5.91, 18.057], [6.613, 6.012, 22.283], [3.121, 1.869, 18.64], [10.118, 2.195, 23.803], [4.756, 2.955, 18.111], [8.364, 8.599, 23.381], [5.002, 9.14, 15.26], [8.369, 4.604, 21.803], [1.368, 1.879, 21.984], [1.36, 9.851, 21.796], [9.961, 3.302, 19.431], [6.616, 9.891, 23.752], [8.371, 0.752, 18.26], [4.87, 9.852, 21.797], [10.119, 4.637, 23.76], [10.222, 7.046, 18.318], [3.114, 2.192, 23.81], [6.586, 5.648, 20.202], [1.519, 2.972, 18.041], [4.86, 4.601, 21.804], [4.864, 3.344, 23.384], [4.268, 8.475, 17.792], [6.615, 4.638, 23.754], [3.099, 7.017, 18.618], [8.258, 9.855, 19.698], [8.619, 1.295, 15.229], [6.973, 3.347, 19.084], [8.363, 7.128, 21.992], [10.116, 0.76, 22.276], [6.614, 2.198, 23.806], [1.364, 8.595, 23.381], [6.614, 0.762, 22.278], [3.117, 7.445, 23.812], [10.114, 9.889, 23.751], [8.366, 1.879, 21.99], [1.374, 5.689, 18.091], [6.443, 0.593, 20.063], [1.367, 3.344, 23.382], [1.364, 4.6, 21.801], [4.649, 0.454, 17.962], [9.041, 6.722, 12.451], [1.965, 8.728, 12.358], [0.684, 4.25, 16.07], [1.858, 8.971, 15.709], [9.974, 7.931, 16.568], [6.459, 7.452, 16.735], [8.754, 8.831, 12.964], [0.915, 5.184, 12.873], [7.95, 10.199, 14.123], [3.578, 9.832, 16.234], [7.692, 7.159, 14.578], [7.448, 6.087, 10.76], [1.472, 8.196, 18.331], [5.547, 0.269, 13.551], [6.956, 8.561, 11.912], [1.541, 0.453, 18.142], [8.443, 2.408, 13.514]]}, "structure_after_r2SCAN": {"cell_angstrom": [10.5, 10.5, 29.0], "elements": "O O Si O O O O O O Si Si O Si Si Si O O O Si O O O Si O O O Si Si O O Si O O O Si O Si O O Si O O O O O Si O Si O Si Si O O Si Si Si O O O O O Si O O O O Si Si O O O O Hf Hf O Hf O O Hf O Hf O O Hf Hf O Hf O Hf O O O O O O Hf O O O O O Hf O Hf O O Hf Hf O O Hf O O O O O O O O O Hf O O O O Hf O O Hf Hf Hf O O Hf O Hf Hf O O O O O Hf O O O Sr Sr O O Sr Zr Sr O Zr O Sr O Sr O O O", "tags": "100001000111110101000100000111101001000111011101100111001001000100101010111212121111222121222211111122111121212122212122121122121111222222221122111111111111111111", "positions_angstrom": [[5.401, 4.133, 10.144], [2.27, 1.735, 8.378], [4.449, 5.534, 6.18], [8.019, 7.15, 5.188], [8.524, 3.012, 6.412], [0.365, 4.722, 10.489], [5.318, 6.712, 5.44], [0.569, 9.319, 8.628], [6.514, 10.289, 7.678], [2.941, 0.831, 9.571], [0.196, 8.866, 15.263], [5.703, 8.53, 9.565], [0.539, 0.875, 11.554], [5.41, 8.391, 11.182], [6.81, 8.898, 8.496], [9.98, 10.173, 11.701], [5.598, 1.404, 5.815], [8.327, 9.006, 9.126], [6.651, 0.181, 6.08], [6.735, 7.722, 7.386], [9.37, 0.597, 7.831], [3.778, 2.011, 12.679], [8.494, 4.187, 7.525], [1.124, 5.967, 8.303], [9.398, 8.479, 6.879], [2.342, 7.92, 7.157], [1.857, 1.486, 6.79], [9.851, 3.498, 10.167], [4.075, 1.793, 10.249], [2.874, 6.595, 12.766], [7.557, 3.274, 12.37], [7.057, 4.287, 8.225], [2.855, 5.636, 10.254], [2.818, 5.676, 6.086], [5.484, 4.293, 8.57], [1.23, 1.17, 13.002], [4.62, 2.615, 6.313], [8.17, 0.663, 5.643], [8.886, 5.684, 7.109], [8.216, 5.922, 13.664], [4.356, 9.394, 11.77], [4.07, 4.329, 12.104], [1.88, 10.378, 6.558], [10.429, 8.325, 13.734], [10.462, 2.136, 10.719], [1.311, 6.011, 9.913], [4.791, 5.529, 7.776], [2.493, 2.048, 13.719], [9.414, 5.144, 14.372], [1.972, 9.331, 7.792], [1.638, 6.504, 6.837], [8.432, 3.701, 10.986], [3.053, 1.125, 14.979], [3.714, 5.837, 11.654], [9.27, 1.555, 6.508], [6.573, 7.714, 5.766], [5.038, 6.774, 11.289], [0.367, 1.914, 6.231], [4.869, 4.063, 5.58], [6.163, 2.511, 11.956], [4.868, 2.918, 7.914], [9.285, 6.987, 6.226], [3.149, 9.836, 8.784], [7.191, 4.759, 12.953], [9.59, 3.572, 8.553], [6.321, 9.27, 5.293], [4.599, 2.917, 11.429], [9.541, 9.507, 8.135], [1.839, 0.385, 10.685], [3.066, 2.214, 5.993], [0.846, 7.251, 10.765], [0.346, 6.641, 5.835], [4.909, 4.494, 19.232], [8.286, 4.716, 19.331], [3.072, 3.281, 19.714], [3.064, 0.762, 21.964], [6.649, 8.725, 18.801], [8.313, 9.853, 21.485], [4.82, 9.576, 19.276], [6.562, 7.448, 23.498], [1.339, 9.64, 19.397], [3.088, 0.497, 19.83], [3.034, 5.727, 19.87], [6.38, 1.677, 17.778], [10.063, 6.009, 21.975], [3.059, 4.635, 23.449], [8.317, 3.344, 23.072], [10.173, 0.528, 19.813], [4.815, 8.596, 23.069], [3.165, 8.449, 19.808], [1.315, 7.125, 21.683], [4.812, 1.88, 21.678], [4.814, 7.127, 21.68], [3.061, 9.886, 23.432], [6.814, 1.467, 15.846], [10.247, 1.671, 17.986], [9.758, 8.591, 19.214], [10.164, 5.792, 19.853], [4.611, 5.796, 17.789], [9.623, 2.41, 16.255], [10.062, 7.447, 23.498], [3.064, 6.008, 21.975], [1.862, 3.474, 14.056], [1.286, 4.361, 19.381], [10.036, -0.184, 15.572], [8.511, 5.906, 17.766], [6.563, 6.012, 21.972], [3.078, 1.888, 18.317], [10.067, 2.195, 23.492], [4.72, 2.962, 17.805], [8.314, 8.599, 23.07], [4.854, 9.217, 14.984], [8.318, 4.604, 21.492], [1.318, 1.879, 21.673], [1.309, 9.851, 21.485], [9.905, 3.316, 19.156], [6.566, 9.891, 23.441], [8.331, 0.729, 17.944], [4.819, 9.852, 21.486], [10.068, 4.637, 23.449], [10.182, 7.025, 18.032], [3.064, 2.192, 23.498], [6.53, 5.648, 19.89], [1.45, 2.979, 17.777], [4.809, 4.601, 21.493], [4.813, 3.344, 23.073], [4.205, 8.482, 17.516], [6.564, 4.638, 23.443], [3.037, 7.019, 18.326], [8.194, 9.844, 19.39], [8.593, 1.173, 15.006], [6.942, 3.353, 18.745], [8.312, 7.128, 21.681], [10.065, 0.76, 21.965], [6.563, 2.198, 23.494], [1.314, 8.595, 23.07], [6.563, 0.762, 21.966], [3.066, 7.445, 23.501], [10.063, 9.889, 23.44], [8.315, 1.879, 21.678], [1.342, 5.691, 17.803], [6.4, 0.603, 19.749], [1.316, 3.344, 23.071], [1.314, 4.6, 21.49], [4.609, 0.458, 17.677], [8.84, 6.639, 12.285], [2.055, 8.817, 12.354], [0.534, 4.251, 15.832], [1.835, 8.898, 15.289], [10.015, 7.743, 16.211], [6.32, 7.37, 16.515], [8.723, 8.799, 12.685], [0.675, 5.662, 12.835], [7.91, 10.11, 13.87], [3.455, 9.847, 16.01], [7.46, 7.103, 14.403], [7.27, 5.995, 10.617], [1.426, 8.214, 18.013], [5.565, 0.339, 13.405], [6.916, 8.536, 11.745], [1.49, 0.45, 17.834], [8.399, 2.337, 13.35]]}, "run_times": ["melt and quench of 2 cells with the learned potential PET-MAD, 64 runs (162 atoms): 3,407 to 6,170 s each on 4 vCPUs (AMD EPYC).", "r²SCAN relaxation, 128 runs (162 atoms): 111 to 1,262 s each on 16 vCPUs (AMD EPYC, Intel Xeon).", "HSE06 single point, 4 runs (162 atoms): 439 to 702 s each on 16 vCPUs (AMD EPYC)."]}